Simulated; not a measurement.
{"formula": "FrHCl6", "space_group": "C2/m", "property": "refractive index and optical absorption", "method": {"name": "r²SCAN+rVV10 by independent particles, moved to HSE06's gap, without excitons, local fields, phonons or spin–orbit coupling", "program": "dft", "known_error": "In our tests on 54 crystals with direct gaps over 1.2 eV, it missed the refractive index measured below the gap by 3% on average, while Abbe numbers were about a quarter too high, and absorption near the edge was often only half the measured."}, "notes": ["Local fields would lower the index and the absorption most for light polarised perpendicular to its layers. In our tests on four layered semiconductors, that index less the one within the layers was 0.2 to 0.6 too high, so a large birefringence may be half the real one, and a small one many times too small or of the wrong sign.", "The onsets share the error of HSE06's gap. In our tests on 150 semiconductors to which it gave 1 to 4 eV, HSE06 missed the measured gap by 0.3 eV on average, and was up to about 1 eV too narrow in ionic ones.", "Coordinates of k are in the reciprocal axes of the conventional cell.", "The remaining notes are on the crystal's structure and ground state.", "Nearly all the compounds of Fr from which the hull is built are copies of like elements' compounds, so a missing competing phase is likelier than usual.", "The gap of a halide in r²SCAN+rVV10 is typically 25 to 35% too narrow, by our tests."], "values": {"refractive_index_at_long_wavelengths": 1.79, "electronic_permittivity": 3.28, "refractive_index_at_589_nm": 1.84, "refractive_index_at_589_nm_by_polarisation": {"along b": 1.58, "at 31° from c": 1.67, "at 27° from a": 2.28}, "birefringence_at_long_wavelengths": 0.598, "birefringence_at_589_nm": 0.704, "abbe_number": 21, "onset_of_direct_absorption_at_1_per_μm_eV": 3.85, "onset_above_band_gap_eV": 0.05, "onset_of_direct_absorption_at_10_per_μm_eV": 3.92, "direct_absorption_at_589_nm_per_μm": 0, "efficiency_of_an_ideal_solar_cell_0.5_μm_thick_by_direct_absorption_percent": 0.2}, "structure": {"cell": {"a": 8.732, "b": 6.477, "c": 7.975, "beta": 94.79}, "sites": [["Fr", "2a", 0, 0, 0], ["H", "2b", 0, 0.5, 0], ["Cl", "4i", 0.1619, 0, 0.4404], ["Cl", "4i", 0.3582, 0, 0.3178], ["Cl", "4i", 0.3758, 0, 0.8487]], "relaxed_in": "r²SCAN+rVV10", "starting_structure": "a guess, made by putting other elements into another crystal's structure, with its cell estimated from like compounds, by learned potentials and a fit to DFT's volumes"}, "ground_state": {"method": "r²SCAN+rVV10", "program": "dft", "energy_above_hull_meV_per_atom": 27, "magnetic_order": "none"}, "notes_on_the_results": {"notes": ["Every transition is moved up by 1.13 eV, which makes the least direct gap 3.85 eV, as in HSE06. The band gap in HSE06 is 3.80 eV, and without phonons nothing is absorbed between the two.", "The transition across r²SCAN+rVV10's least direct gap, at a point near k = (0.6, 0.03, 0.13), is weak: its Kane energy 2|p|²/m is 0.13 eV, as a mean over polarisations. The first transition at that point whose mean Kane energy is 1 eV or more lies 0.77 eV higher. But absorption is strong just above that gap, so the transition across the least direct gap doesn't describe the edge.", "The polarisations' onsets lie close together: their spread, from where one reaches 1 per μm to where all do, is 0.03 eV.", "Up to 11 eV, the mean ε₂, smoothed by 0.1 eV, has 6 peaks, of which the lowest in energy and the most prominent are 0.93 at 4.0 eV, 6.4 at 4.8 eV, 5.2 at 8.5 eV and 3.9 at 10.4 eV.", "The mean indices, the absorption, its onsets and the efficiency are from n and k averaged over the three principal polarisations, whose permittivities are the eigenvalues of the complex tensor. The electronic permittivity is the mean of those eigenvalues in the static limit, and so needn't be the mean index squared.", "The remaining notes are on the crystal's structure and ground state.", "The crystal's relaxation began in space group P-1 with 8 atoms in the primitive cell, and ended within 0.03 Å of the higher symmetry of space group C2/m."]}, "run_times": {"this_property": ["HSE06 single point with band energies (8 atoms, 48 k-points, bands at 10 k-points): 13 s on 16 vCPUs (AMD EPYC).", "r²SCAN+rVV10 single point with independent-particle optics, 2 runs (8 atoms, 75 k-points): 39 s (1 k-point for the optics, 18 empty bands) and 10 min (41 empty bands, k·p interpolation between the k-points) on 4 vCPUs (Intel Xeon).", "Together these used 48 vCPU-minutes."]}}